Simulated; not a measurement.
{"material": "amorphous In₇₇Ga₂₃ oxide", "family": "amorphous oxide semiconductors", "design": {"base": "In", "second": "Ga", "second_percent": 23, "third": null, "third_percent": 0, "fourth": null, "fourth_percent": 0}, "nominal_atomic_percent": {"Ga": 9.2, "In": 30.8, "O": 60.0}, "method": "One cell of this glass, which learned potentials quenched from the melt and DFT then relaxed. One cell's values scatter about the glass's. Springs kept the hot anions from pairing. So fast a quench leaves more disorder than a real glass has, and the composition may really crystallise or unmix. VASP then calculated the cells in r²SCAN+rVV10 at one k-point, without spin. A cell counts as relaxed if no force is over 0.15 eV/Å. A learned potential proposes how the ions follow a strain or a field, and directions in which it slides are pinned. That can leave one cell's modulus a fifth too high. The moduli are Voigt's averages, an upper bound. Neighbours are counted within 1.32 times the cation's usual distance to its three nearest anions, and their means are over the cations. The mean bond length averages each kind of bond's median. The formation energy is from the elements' crystals and molecules, whose runs had their own cutoff and k-meshes, with no correction. The electrons' responses are plain r²SCAN's. ε∞ is from our DFT code, by perturbation theory on a 3×3×3 mesh, with the cells as VASP had relaxed them. The ions' part of κ is VASP's, with Born charges from a finite field at one k-point. The spectrum is VASP's, of independent electrons on a 3×3×3 mesh, with the empty bands raised by HSE06's shift. Tauc's line is fitted where α is 30,000 to 200,000 per cm, and no gap is given where it ends well below the cells' lowest transitions. The index is at 633 nm, from our DFT code's ε∞, with that spectrum's dispersion.", "check_against_measurements": {"summary": "Against measurements on dense films and bulk glasses of oxides and oxynitrides, this method's mean error, and its root-mean-square error in a change, were: density 1% low and 5% (45 cases); Young's modulus 18% low and 21% (29 cases); index 1% high and 3% (34 cases); dielectric constant κ 3% low and 37% (76 cases); Tauc gap 13% low and 23% (31 cases, and 1 with no value). Over amorphous materials of all sorts, they were 1% high and 2% for 50 bond lengths, and 1% high and 13% for 53 coordination numbers. No formation energy or thermal conductivity was compared. Those cases had ε∞ from VASP's finite field at one k-point, so the index and κ with our DFT code's ε∞ haven't been compared with measurements.", "properties": {"density": {"bar": "met", "least_change_taken_as_resolved": "12%"}, "Young's modulus": {"bar": "missed, with an error in a change of 21% (23% among films), against a bar of 11% and 64% for predicting no change", "least_change_taken_as_resolved": "26%"}, "refractive index": {"bar": "missed, with an error in a change of 4.1% among films, against a bar of 3.5% and 19% for predicting no change", "least_change_taken_as_resolved": "7%"}, "dielectric constant κ": {"bar": "missed, with an error in a change of 37% (45% among films), against a bar of 15% and 90% for predicting no change", "least_change_taken_as_resolved": "57%"}, "mean bond length": {"bar": "missed, with an error in a change of 2.7% among films, against a bar of 2% and 22% for predicting no change", "least_change_taken_as_resolved": "4%"}, "mean coordination number": {"bar": "missed, with an error in a change of 13% (15% among films), against a bar of 10% and 69% for predicting no change", "least_change_taken_as_resolved": "17%"}}}, "atoms_in_the_cell": {"Ga": 9, "In": 31, "O": 60}, "density_g_per_cm3": 6.657, "youngs_modulus_gpa": 111.325, "mean_coordination": 5.5, "mean_bond_length_angstrom": 2.117, "formation_energy_ev_per_atom": -1.836, "static_dielectric_constant": 14.879, "refractive_index": 2.16, "bulk_modulus_gpa": 101.293, "shear_modulus_gpa": 42.27, "electronic_dielectric_constant": 4.386, "hse06_gap_between_levels_at_gamma_ev": 2.215, "failures": [], "structure_from_the_learned_potential": {"cubic_cell_side_angstrom": 10.903, "positions_angstrom": {"Ga": [[9.927, 0.175, 8.742], [6.844, 7.674, 1.541], [9.874, 1.926, 4.619], [3.93, 10.374, 3.657], [0.371, 2.348, 6.916], [3.616, 8.18, 1.314], [3.323, 2.515, 1.889], [4.336, 9.822, 6.506], [6.571, 8.391, 4.413]], "In": [[5.22, 4.657, 5.494], [4.492, 10.583, 10.701], [2.323, 5.303, 2.808], [7.991, 3.562, 7.416], [10.844, 5.325, 5.464], [1.785, 5.759, 10.859], [9.575, 8.909, 6.54], [10.683, 8.591, 0.082], [3.265, 7.295, 5.17], [7.351, 1.46, 10.652], [8.166, 5.388, 0.088], [6.507, 1.925, 3.385], [4.914, 1.912, 7.59], [10.711, 3.3, 2.071], [2.177, 9.097, 8.937], [5.225, 6.864, 9.737], [7.264, 6.633, 6.954], [2.557, 2.166, 4.839], [7.553, 9.115, 9.156], [1.059, 0.271, 1.734], [4.495, 3.731, 10.192], [10.254, 3.152, 9.977], [1.43, 10.086, 5.8], [5.484, 4.993, 2.16], [2.402, 4.926, 7.736], [10.357, 6.243, 8.752], [2.118, 1.487, 9.758], [8.254, 5.357, 4.029], [0.451, 7.962, 3.437], [7.206, 0.241, 6.078], [8.793, 10.567, 2.678]], "O": [[9.526, 2.402, 6.462], [9.812, 6.721, 4.149], [4.182, 2.873, 5.813], [7.377, 8.885, 2.794], [0.69, 1.24, 5.413], [10.431, 1.241, 2.836], [5.926, 2.411, 9.458], [1.354, 3.721, 6.238], [5.079, 7.116, 1.659], [7.563, 1.06, 1.743], [3.312, 10.892, 8.911], [2.022, 3.24, 3.124], [3.253, 0.182, 5.553], [3.802, 5.866, 6.524], [10.523, 9.412, 2.052], [7.488, 5.957, 2.09], [6.736, 2.192, 6.552], [8.892, 1.706, 9.32], [8.898, 4.623, 9.031], [4.815, 8.8, 4.915], [3.322, 4.359, 1.006], [3.653, 1.627, 0.273], [2.755, 0.868, 2.927], [1.107, 7.506, 9.71], [2.353, 9.023, 4.013], [9.032, 3.553, 0.753], [0.739, 6.279, 7.144], [3.885, 8.48, 10.342], [2.089, 7.259, 1.632], [6.275, 4.844, 7.362], [0.361, 9.881, 7.745], [9.957, 3.736, 4.013], [9.363, 9.915, 10.109], [7.122, 7.587, 10.649], [1.373, 10.189, 10.827], [0.782, 2.103, 0.465], [0.84, 4.542, 9.371], [3.511, 5.636, 9.499], [8.881, 7.603, 7.97], [3.25, 2.962, 8.58], [5.6, 0.264, 4.18], [5.558, 10.776, 7.359], [6.013, 5.071, 10.834], [1.522, 6.37, 4.409], [6.638, 6.605, 4.909], [0.614, 5.123, 1.589], [6.681, 3.961, 3.993], [0.412, 1.605, 8.57], [6.479, 10.483, 10.331], [8.557, 10.461, 7.626], [6.069, 7.906, 8.136], [8.335, 0.891, 4.379], [9.777, 6.707, 10.754], [4.197, 9.824, 1.831], [7.64, 9.102, 5.666], [2.893, 8.74, 6.925], [5.113, 2.888, 2.172], [4.174, 5.55, 3.766], [10.623, 9.377, 4.886], [8.792, 5.204, 6.186]]}}, "structure_relaxed_by_dft": {"cubic_cell_side_angstrom": 10.869, "positions_angstrom": {"Ga": [[9.9, 0.176, 8.701], [6.825, 7.658, 1.505], [9.847, 1.917, 4.616], [3.933, 10.33, 3.669], [0.367, 2.35, 6.905], [3.604, 8.151, 1.318], [3.302, 2.512, 1.884], [4.352, 9.75, 6.537], [6.545, 8.353, 4.37]], "In": [[5.214, 4.636, 5.498], [4.497, 10.543, 10.672], [2.297, 5.286, 2.802], [7.938, 3.533, 7.429], [10.805, 5.317, 5.452], [1.772, 5.745, 10.82], [9.56, 8.855, 6.502], [10.64, 8.569, 0.074], [3.266, 7.254, 5.151], [7.344, 1.498, 10.636], [8.127, 5.355, 0.082], [6.494, 1.922, 3.393], [4.889, 1.876, 7.56], [10.67, 3.278, 2.066], [2.179, 9.055, 8.908], [5.201, 6.825, 9.626], [7.24, 6.629, 6.91], [2.547, 2.158, 4.827], [7.504, 9.118, 9.095], [1.074, 0.257, 1.745], [4.482, 3.707, 10.157], [10.231, 3.134, 9.944], [1.441, 10.053, 5.788], [5.465, 4.985, 2.171], [2.391, 4.902, 7.711], [10.309, 6.233, 8.724], [2.121, 1.448, 9.731], [8.235, 5.337, 4.005], [0.454, 7.946, 3.414], [7.187, 0.23, 6.049], [8.776, 10.532, 2.67]], "O": [[9.484, 2.402, 6.455], [9.774, 6.721, 4.134], [4.162, 2.868, 5.799], [7.367, 8.871, 2.76], [0.693, 1.229, 5.409], [10.413, 1.231, 2.835], [5.939, 2.43, 9.397], [1.344, 3.725, 6.21], [5.066, 7.113, 1.752], [7.553, 1.07, 1.752], [3.335, 10.844, 8.858], [1.983, 3.232, 3.119], [3.272, 0.184, 5.588], [3.796, 5.845, 6.525], [10.498, 9.383, 2.031], [7.48, 5.944, 2.07], [6.694, 2.194, 6.494], [8.853, 1.719, 9.255], [8.87, 4.612, 9.014], [4.794, 8.765, 4.898], [3.308, 4.359, 1.011], [3.665, 1.629, 0.264], [2.76, 0.872, 2.939], [1.098, 7.477, 9.685], [2.345, 9.018, 3.984], [8.979, 3.504, 0.749], [0.729, 6.292, 7.116], [3.885, 8.432, 10.308], [2.051, 7.253, 1.636], [6.246, 4.853, 7.389], [0.373, 9.84, 7.725], [9.914, 3.734, 4.001], [9.326, 9.903, 10.084], [7.054, 7.578, 10.568], [1.396, 10.172, 10.781], [0.797, 2.092, 0.471], [0.832, 4.528, 9.325], [3.489, 5.609, 9.465], [8.836, 7.594, 7.959], [3.229, 2.933, 8.548], [5.61, 0.248, 4.181], [5.587, 10.722, 7.373], [5.98, 5.06, 10.807], [1.514, 6.358, 4.401], [6.595, 6.558, 4.87], [0.588, 5.106, 1.569], [6.663, 3.95, 3.977], [0.422, 1.59, 8.553], [6.48, 10.482, 10.302], [8.545, 10.426, 7.571], [6.005, 7.922, 8.044], [8.317, 0.872, 4.371], [9.717, 6.698, 10.729], [4.179, 9.809, 1.823], [7.619, 9.034, 5.645], [2.881, 8.677, 6.906], [5.096, 2.878, 2.174], [4.141, 5.51, 3.776], [10.591, 9.372, 4.851], [8.755, 5.187, 6.177]]}}, "run_times": ["r²SCAN response to a field in our DFT code, 4 runs (100 atoms): 26 to 28 s each on one H100."]}